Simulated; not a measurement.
{"guest": "Mg", "face": "Al(111)", "about": "Mg in place of Al, from the face inwards. That bears on whether it gathers at the face of a growing film of Al, or is buried in it.", "method": "Plane-wave PAW DFT in VASP 6.6.1, with its usual datasets at 450 eV. rev-vdW-DF2 made the structures, from the proposals of the learned potential PET-MAD. RPBE, BEEF-vdW and r²SCAN+rVV10 are single points on those, with all lengths scaled to each one's own lattice. The face is an ideal one, in a small cell with no other defect, and energies are electronic unless they say otherwise. The slab is Al42, 11.7 Å thick with its lowest 14 atoms held, in a cell of 0.49 nm² by 25.2 Å. Its k-mesh is 3×3 for structures and 7×7 for energies, which are extrapolated from a Gaussian smearing of 0.2 eV, and have a dipole correction. The slab's runs have no spin, and each state was tested for a magnet from one start in rev-vdW-DF2. Against rev-vdW-DF2's, lengths are +0.6% in RPBE, -0.4% in BEEF-vdW, -1.3% in r²SCAN+rVV10. The guest is counted from solid Mg, and the atom that it replaces from solid Al.", "search": "One Al atom was replaced in each of 3 of its planes. At each site, PET-MAD relaxed 32 starts up to 1.5 Å off the site, and DFT the lowest one or two that stayed within 2.4 Å of it and left the other atoms on theirs. Any structure in which whole planes of the film had slid was set aside, even if lower, since these values are for the unfaulted film. The guest may be lower between the atoms, on top of the face, or where a neighbour has filled the site, none of which is sought here, and nor is any barrier.", "known_errors": ["Our check against measurements, mostly quoted ones, had only lone atoms in pure metals, with no halogen and only two on a lattice site. It added the interstitials' zero-point energies. For the deepest H's energy against the enthalpy of solution in the bulk, in 14 cases (H), rev-vdW-DF2 was off by a mean 0.11 eV (24% of their mean size), and by 21% in the changes between them, which met our mark. The first figure is 42% in RPBE, 52% in BEEF-vdW and 23% in r²SCAN+rVV10. For the face's state against the deepest, beside the enthalpy of segregation, in 15 cases (C, S, Si and H), rev-vdW-DF2 was off by a mean 0.29 eV (23% of their mean size), and by 56% in the changes between them, which missed our mark. The first figure is 25% in RPBE, 25% in BEEF-vdW and 30% in r²SCAN+rVV10. Those on a lattice site were off by 0.70 eV (50%) and 0.75 eV (79%), against measurements that we had marked beforehand as weak.", "In random samples, the differences between a case's states and tops moved by a mean 0.01 eV (1% of their mean size) and at most 0.10 eV, in 174 cases, with two more k-points each way in rev-vdW-DF2. Lone atoms' formation energies then moved by a mean 0.01 eV (1% of their mean size) and at most 0.14 eV, in 171 cases. The Bader charges' grid wasn't tested.", "Our DFT code, a second code with its own datasets, differed on the energies between states and tops by a mean 0.02 eV (1% of their mean size) and at most 0.14 eV, in 122 cases, and in r²SCAN+rVV10 by a mean 0.02 eV (1% of their mean size) and at most 0.15 eV, in 122 cases. It didn't repeat the formation energies.", "On lattice sites, a larger slab moved those differences in rev-vdW-DF2 by a mean 0.11 eV (13% of their mean size) and at most 0.53 eV, in 18 cases, and the formation energies by a mean 0.09 eV (5% of their mean size) and at most 0.59 eV, in 20 cases.", "Between the atoms, a larger slab moved those differences in rev-vdW-DF2 by a mean 0.08 eV (4% of their mean size) and at most 0.37 eV, in 9 cases, and the formation energies by a mean 0.05 eV (4% of their mean size) and at most 0.20 eV, in 9 cases.", "With three times the starts, on the same potential, 1 of 119 states and 1 of 15 tops were new or over 0.05 eV lower."], "sites": [{"site_under_the_outermost_atoms_Å": 0.0, "the_guest_lies": "in the site", "formation_energy_eV": {"rev-vdW-DF2": -0.23, "RPBE": -0.16, "BEEF-vdW": -0.18, "r²SCAN+rVV10": -0.17, "range": "0.07 eV, 38% of their mean size", "signs": "agree"}, "energy_over_that_at_4.7_Å_eV": {"rev-vdW-DF2": -0.29, "RPBE": -0.29, "BEEF-vdW": -0.33, "r²SCAN+rVV10": -0.36, "range": "0.07 eV, 22% of their mean size", "signs": "agree"}, "in_rev-vdW-DF2": {"move_off_the_site_Å": 0.33, "height_over_the_clean_face's_outermost_atoms_Å": 0.33, "nearest_neighbours_Å": {"Al": [2.89, 2.89, 2.89, 2.9, 2.9, 2.9, 3.14, 3.14, 3.14]}, "bader_charge_e": 1.33, "largest_move_of_a_film_atom_Å": 0.04, "it_and_its_neighbours_Å": "Mg 0.00 0.00 0.33; Al -2.17 1.88 -0.02; Al -0.55 -2.82 -0.01; Al 2.72 0.94 -0.02; Al 2.18 -1.87 -0.01; Al 0.53 2.83 -0.01; Al -2.72 -0.95 -0.01; Al 1.06 1.23 -2.36; Al -1.60 0.30 -2.36; Al 0.54 -1.54 -2.36"}}, {"site_under_the_outermost_atoms_Å": 2.4, "the_guest_lies": "in the site", "formation_energy_eV": {"rev-vdW-DF2": 0.09, "RPBE": 0.15, "BEEF-vdW": 0.17, "r²SCAN+rVV10": 0.2, "range": "0.11 eV, 72% of their mean size", "signs": "agree"}, "energy_over_that_at_4.7_Å_eV": {"rev-vdW-DF2": 0.03, "RPBE": 0.03, "BEEF-vdW": 0.02, "r²SCAN+rVV10": 0.01, "range": "0.02 eV, of values near zero", "signs": "too near zero to tell"}, "in_rev-vdW-DF2": {"move_off_the_site_Å": 0.06, "height_over_the_clean_face's_outermost_atoms_Å": -2.33, "nearest_neighbours_Å": {"Al": [2.87, 2.87, 2.87, 2.87, 2.87, 2.88, 2.91, 2.92, 2.92, 2.94, 2.94, 2.94]}, "bader_charge_e": 1.43, "largest_move_of_a_film_atom_Å": 0.1, "it_and_its_neighbours_Å": "Mg 0.00 0.00 -2.33; Al 0.54 2.82 -2.37; Al 2.17 -1.87 -2.37; Al -2.71 -0.94 -2.37; Al -2.16 1.89 -2.37; Al -0.55 -2.82 -2.37; Al 2.72 0.93 -2.37; Al 0.54 -1.58 -4.72; Al -1.64 0.32 -4.72; Al 1.10 1.26 -4.72; Al -0.55 1.58 0.09; Al 1.64 -0.32 0.09; Al -1.09 -1.27 0.09"}}, {"site_under_the_outermost_atoms_Å": 4.7, "the_guest_lies": "in the site", "formation_energy_eV": {"rev-vdW-DF2": 0.06, "RPBE": 0.12, "BEEF-vdW": 0.15, "r²SCAN+rVV10": 0.19, "range": "0.13 eV, 100% of their mean size", "signs": "agree"}, "in_rev-vdW-DF2": {"move_off_the_site_Å": 0.01, "height_over_the_clean_face's_outermost_atoms_Å": -4.71, "nearest_neighbours_Å": {"Al": [2.87, 2.87, 2.87, 2.88, 2.88, 2.88, 2.9, 2.9, 2.91, 2.92, 2.92, 2.92]}, "bader_charge_e": 1.44, "largest_move_of_a_film_atom_Å": 0.06, "it_and_its_neighbours_Å": "Mg 0.00 0.00 -4.71; Al -0.55 -2.82 -4.67; Al -2.17 1.88 -4.67; Al 2.72 0.94 -4.67; Al 0.55 2.82 -4.67; Al 2.17 -1.89 -4.67; Al -2.72 -0.94 -4.67; Al -0.54 1.57 -2.33; Al 1.63 -0.32 -2.33; Al -1.09 -1.26 -2.33; Al 0.54 -1.58 -7.11; Al -1.64 0.32 -7.11; Al 1.10 1.26 -7.11"}}], "run_times": ["rev-vdW-DF2 single points on a crystal at several volumes in VASP, 2 runs (1 to 2 atoms): 364 to 495 s each on 16 vCPUs (AMD EPYC).", "RPBE single points on a crystal at several volumes in VASP, 2 runs (1 to 2 atoms): 19 to 32 s each on 16 vCPUs (AMD EPYC).", "BEEF-vdW single points on a crystal at several volumes in VASP, 2 runs (1 to 2 atoms): 347 to 449 s each on 16 vCPUs (AMD EPYC).", "r²SCAN+rVV10 single points on a crystal at several volumes in VASP, 2 runs (1 to 2 atoms): 100 to 168 s each on 16 vCPUs (AMD EPYC).", "a search with the learned potential PET-MAD, 4 runs (42 atoms): 36 to 44 s each on 16 vCPUs (AMD EPYC).", "rev-vdW-DF2 relaxation of a slab in VASP, with the learned potential PET-MAD choosing the steps, 5 runs (42 atoms): 175 to 358 s each on 16 vCPUs (AMD EPYC, Intel Xeon).", "rev-vdW-DF2 single point on a slab in VASP, with Bader's charges by critic2, 4 runs (42 atoms): 286 to 492 s each on 16 vCPUs (AMD EPYC).", "RPBE, BEEF-vdW and r²SCAN+rVV10 single points on a slab in VASP, 4 runs (42 atoms): 741 to 1,314 s each on 16 vCPUs (AMD EPYC, Intel Xeon).", "rev-vdW-DF2 test for spin in VASP, 4 runs (42 atoms): 331 to 942 s each on 16 vCPUs (AMD EPYC, Intel Xeon)."]}